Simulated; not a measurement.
{"formula": "SrH2BrF8", "space_group": "P-1", "property": "band gap", "method": {"name": "HSE06, without phonons or spin–orbit coupling", "program": "dft", "known_error": "We have no test on such magnets, and in our tests on 44 magnetic insulators of 3d metals HSE06 missed the measured gap by 0.7 eV on average."}, "notes": ["Whether the gap is direct is judged in the zone of the magnetic cell, which is twice as large as the crystal's primitive cell and folds its bands.", "The remaining notes are on the crystal's structure and ground state.", "r²SCAN can choose the wrong magnetic order, or give one to a crystal that really has none."], "structure": {"cell": {"a": 4.342, "b": 5.907, "c": 6.728, "alpha": 77.71, "beta": 96.63, "gamma": 106.53}, "sites": [["Sr", "1a", 0, 0, 0], ["H", "2i", 0.3169, 0.6341, 0.8861], ["Br", "1g", 0, -0.5, 0.5], ["F", "2i", 0.2376, 0.3576, 0.3796], ["F", "2i", 0.2178, 0.4306, 0.8677], ["F", "2i", 0.2212, 0.8082, 0.3722], ["F", "2i", 0.3947, 0.825, 0.8923]], "relaxed_in": "r²SCAN", "starting_structure": "a calculated one from the Alexandria database"}, "values": {"band_gap_eV": 2.21, "gap_type": "indirect", "least_direct_gap_eV": 2.26, "sizes_of_the_largest_moments_within_atomic_spheres_μB": {"Br": 0.27}}, "ground_state": {"method": "r²SCAN", "program": "dft", "energy_above_hull_meV_per_atom": 95, "band_gap_eV": 1.0, "magnetic_order": "antiferromagnetic"}, "run_times": {"this_property": ["HSE06 single point with band energies (24 atoms, 36 k-points, bands at 6 k-points, spin-polarised): 57 s on 16 vCPUs (AMD EPYC)."]}}